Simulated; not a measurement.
{"formula": "BeO", "space_group": "P6_3mc", "property": "relaxed structure and ground state", "method": {"name": "LDA", "program": "dft", "in_general": "The crystal is relaxed with density functional theory in a plane-wave PAW code, using LDA, the local density approximation, with spin. DFT starts from a learned potential's guess (PET-MAD or PET-OMat) where that lies near the starting structure, and from the starting structure too where the guess goes far. A few collinear magnetic orders are tried wherever a moment survives, and the relaxation keeps the starting symmetry unless such an order lowers it. All this is at 0 K, for perfectly ordered crystals, without zero-point energy, spin–orbit coupling, a Hubbard U or long-range dispersion forces.", "caveats": ["Its PAW files were made for PBE, and in tests two programs' LDA formation energies typically differed by 0.01 eV per atom, and by 0.02 in oxides."]}, "structure": {"cell": {"a": 2.665, "c": 4.329}, "sites": [["Be", "2b", "1/3", "2/3", 0], ["O", "2b", "1/3", "2/3", 0.3775]], "relaxed_in": "LDA", "starting_structure": "a measured one from the Crystallography Open Database", "before_relaxation": {"space_group": "P6_3mc", "cell": {"a": 2.698, "c": 4.38}, "sites": [["Be", "2b", "1/3", "2/3", 0], ["O", "2b", "1/3", "2/3", 0.378]]}}, "values": {"volume_Å3_per_atom": 6.65, "density_g_per_cm3": 3.12, "formation_energy_eV_per_atom": -3.086, "band_gap_eV": 7.94, "least_direct_gap_eV": 7.94, "magnetic_order": "none"}, "measured": ["Measured at an unlisted temperature: a = 2.698 Å and c = 4.380 Å (Wyckoff, Crystal Structures, volume 1, 1963; COD 9008861). The relaxed volume is 3.6% smaller. In the measured cell, the relaxed fractional coordinates put every atom within 0.01 Å of its measured place."], "notes_on_the_results": {"notes": ["Relaxed BeO: space group P6_3mc, 4 atoms in the primitive cell, 6.65 Å³ per atom, 3.12 g/cm³", "Neighbours: Be has 4 O at 1.63 Å [BeO₄ tetrahedron]. O has 4 Be at 1.63 Å. The shortest Be–Be distance is 2.66 Å.", "Formation energy: −3.086 eV per atom, from hcp Be (space group P6_3/mmc) and O₂ molecules.", "Magnetism: no moments survive from a start with parallel spins.", "Band gap (LDA): 7.94 eV, direct, at Γ."]}, "run_times": {"this_calculation": ["LDA single point, 2 runs (4 atoms): 1 s (1,764 k-points) and 3 s (486 k-points, spin-polarised) on 4 vCPUs (Intel Xeon).", "LDA relaxation (4 atoms, 486 k-points, 5 steps): 3 s on 4 vCPUs (Intel Xeon).", "LDA single point with band energies, 2 runs (4 atoms, 486 k-points): 1 s (bands at 3 k-points) and 2 s (bands at 188 k-points) on 4 vCPUs (Intel Xeon).", "Together these used 40 vCPU-seconds."]}}